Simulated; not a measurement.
{"formula": "C16H18Cl2N2OZn", "space_group": "P-1", "property": "orbital make-up of the electronic states", "method": {"name": "r²SCAN+rVV10, with Löwdin's projections of the states", "program": "our DFT code", "known_error": "In our tests on 61 crystals, our DFT code and VASP agreed within 0.05 eV on a centre and 1 point on a share nine times in ten, but another choice of orbitals often changes a share by 10 to 60% of itself, and typically moves a centre by 0.1 eV, or by 0.3 for an early metal's d and 0.7 for a metal's p."}, "notes": ["Our DFT code projects the states on free atoms' orbitals, made orthogonal by Löwdin's method, and our own script averages over energy, so counts and shares are approximate.", "A shell's centre is the mean energy of the middle 80% of its filled states, over all its element's atoms, and its marks are the means around their 10% and 90% points. Its count includes its share of the bonds, so a formally empty shell has one too.", "What a shell has below the lowest energy that is counted, as in the 2s bands of N, O and F, is left out, so its count can be short.", "In our tests against measurement (in arXiv:1505.05245 and arXiv:2007.11150), r²SCAN put the d states of Zn and Cd 1.6 to 3.2 eV too high.", "Energies are from the valence-band top, and states are counted down to −12 eV, or −17 for Zn 3d. A shell may have gaps between its marks, so its centre is a mean and needn't be a level. Weight in a distant band can pull a mark far out, and the centre too.", "The shares of the highest filled and the lowest empty state are means over any states that are degenerate with them. Those within 0.3 eV can differ, since a flatter band nearby can outweigh that state.", "The rest of the states lies in shells that aren't named, such as most elements' outer s, or in no orbital, as between the atoms. Most metals' empty p shells aren't projected on, so their neighbours' counts and shares take in part of that weight."], "caution": "The crystal's structure or ground state is in some doubt; see the notes after the results.", "structure": {"cell": {"a": 8.134, "b": 7.866, "c": 14.026, "alpha": 80.3, "beta": 85.1, "gamma": 68.34}, "sites": [["N", "2i", 0.1254, 0.0546, 0.3532], ["N", "2i", 0.1334, 0.8937, 0.1999], ["H", "2i", 0.0838, 0.3628, 0.7483], ["H", "2i", 0.0237, 0.6807, 0.4703], ["H", "2i", 0.1324, 0.5557, 0.2982], ["H", "2i", 0.1405, 0.0306, 0.7876], ["H", "2i", 0.1253, 0.1378, 0.018], ["H", "2i", 0.0623, 0.4112, 0.2406], ["H", "2i", 0.1531, 0.3769, 0.0832], ["H", "2i", 0.2568, 0.1869, 0.5907], ["H", "2i", 0.3245, 0.5071, 0.8347], ["H", "2i", 0.2518, 0.3691, 0.4926], ["H", "2i", 0.3149, 0.8101, 0.6718], ["H", "2i", 0.3201, 0.0408, 0.9486], ["H", "2i", 0.3096, 0.6496, 0.5322], ["H", "2i", 0.2023, 0.3749, 0.8976], ["H", "2i", 0.3305, 0.7689, 0.8977], ["H", "2i", 0.3317, 0.0387, 0.0742], ["H", "2i", 0.4536, 0.1844, 0.525], ["H", "2i", 0.4248, 0.3192, 0.9245], ["Zn", "2i", 0.3369, 0.8855, 0.2818], ["C", "2i", 0.019, 0.0274, 0.7619], ["C", "2i", 0.0312, 0.928, 0.6809], ["C", "2i", 0.0278, 0.7474, 0.5311], ["C", "2i", 0.0549, 0.553, 0.2388], ["C", "2i", 0.1288, 0.1433, 0.4254], ["C", "2i", 0.127, 0.6179, 0.1431], ["C", "2i", 0.1582, 0.7847, 0.1253], ["C", "2i", 0.1915, 0.8218, 0.6426], ["C", "2i", 0.1876, 0.7315, 0.5657], ["C", "2i", 0.173, 0.508, 0.0697], ["C", "2i", 0.2294, 0.8418, 0.0367], ["C", "2i", 0.2536, 0.0241, 0.0184], ["C", "2i", 0.2461, 0.5592, 0.981], ["C", "2i", 0.2712, 0.7276, 0.9656], ["C", "2i", 0.312, 0.222, 0.5197], ["C", "2i", 0.3013, 0.4345, 0.905], ["O", "2i", 0.2914, 0.1145, 0.4514], ["Cl", "2i", 0.4344, 0.5953, 0.3544], ["Cl", "2i", 0.4709, -0.0164, 0.7712]], "relaxed_in": "r²SCAN+rVV10", "starting_structure": "a measured one from the Crystallography Open Database"}, "values": {"filled_shells": {"N 2p": {"electrons_per_atom": 3.6, "centre_eV": -5.17, "lower_mark_eV": -9.9, "upper_mark_eV": -1.9}, "H 1s": {"electrons_per_atom": 0.7, "centre_eV": -5.33, "lower_mark_eV": -9.6, "upper_mark_eV": -2.8}, "Zn 3d": {"electrons_per_atom": 10.0, "centre_eV": -5.57, "lower_mark_eV": -6.2, "upper_mark_eV": -3.9}, "C 2p": {"electrons_per_atom": 2.8, "centre_eV": -5.0, "lower_mark_eV": -9.2, "upper_mark_eV": -1.5}, "O 2p": {"electrons_per_atom": 4.1, "centre_eV": -5.18, "lower_mark_eV": -8.5, "upper_mark_eV": -1.7}, "Cl 3p": {"electrons_per_atom": 5.7, "centre_eV": -1.75, "lower_mark_eV": -3.8, "upper_mark_eV": -1.2}}, "shares_within_0.3_eV_of_the_valence_band_top_percent": {"C 2p": 80, "N 2p": 7, "H 1s": 6, "Cl 3p": 3, "Zn 3d": 1, "the rest": 3}, "shares_within_0.3_eV_of_the_conduction_band_bottom_percent": {"C 2p": 62, "N 2p": 32, "Cl 3p": 1, "H 1s": 1, "the rest": 4}, "shares_of_the_highest_filled_state_percent": {"C 2p": 84, "N 2p": 5, "H 1s": 5, "Cl 3p": 1, "Zn 3d": 1, "the rest": 3}, "shares_of_the_lowest_empty_state_percent": {"C 2p": 62, "N 2p": 32, "H 1s": 1, "Cl 3p": 1, "the rest": 4}}, "ground_state": {"method": "r²SCAN+rVV10", "program": "our DFT code", "energy_above_hull_meV_per_atom": 174, "magnetic_order": "none"}, "notes_on_the_results": {"notes": ["The remaining notes are on the crystal's structure and ground state.", "The crystal's relaxation moved far from the starting structure.", "Its volume ends 8% smaller and its cell's c ends 7% shorter than in the measured structure from which it began. The calculation leaves out thermal and zero-point expansion.", "In our tests on crystals of molecules, so narrow a gap in r²SCAN+rVV10 was typically 25 to 40% narrower than HSE06's, which may itself be too narrow."]}, "run_times": {"this_property": ["Our DFT code, r²SCAN+rVV10 single point with density of states (80 atoms, 48 k-points, 256-point k-mesh for the density of states): 2.5 min on 16 vCPUs (AMD EPYC)."]}}